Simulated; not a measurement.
{"series": "abstraction by a radical, as the crystal changes (reaction: H(g) + Br* → HBr(g); face: (111); cover of the other sites: Br)", "what_changes": "the crystal", "about": "These values are gathered from the members' own records, and the series may have further members that aren't given here. A pair of members is compared in the methods that have both. The methods disagree on it if two put it in opposite orders, each by more than any stated margin, and it's otherwise too close to tell if one is within that margin. Signs are counted likewise. A percentage is null where the mean size is within the margin. Agreement between methods doesn't show that they're right.", "quantities": [{"quantity": "the largest rise on the whole way from the reactants to the products, any desorption included, in eV", "methods_and_checks": ["Plane-wave PAW DFT on slabs in the DFT code, with no zero-point terms. A learned potential proposed the structures, r²SCAN+rVV10 converged them, and any other method is a single point on those. This sort of step missed our check against measurements. Against 3 measured activation energies for an H atom to take hydrogen from silicon or diamond, with zero-point terms added and the lowest of our mechanisms for each, r²SCAN+rVV10 was off by 0.15 eV on average (131% of their mean size), and too low in each. Most of that error is diamond's, as silicon has almost no barrier. RPBE has no dispersion term, so can put a state that dispersion binds, as it does a large adsorbed molecule, far too high. The methods' agreement is therefore also counted without it. A value “on a cluster” is a hybrid's on the slab, corrected to the named method on a cluster that is cut from it, and so isn't independent of that hybrid's."], "members": [{"member": "Ge, at a surface Ge atom", "note": "No saddle was found.", "r²SCAN+rVV10": 0.36, "CCSD(T) on a cluster": 0.36, "HSE06-D3(BJ)": 0.42, "rev-vdW-DF2": 0.36, "RPBE": 0.07, "ωB97M-V on a cluster": 0.38}, {"member": "Si, at a surface Si atom", "note": "Its own record lists a doubt. One of its states has partly filled levels, and so no true spin state.", "r²SCAN+rVV10": 0.3, "CCSD(T) on a cluster": 0.29, "HSE06-D3(BJ)": 0.37, "rev-vdW-DF2": 0.3, "RPBE": 0.0, "ωB97M-V on a cluster": 0.32}], "agreement": {"margin": 0.03, "all methods but CCSD(T) on a cluster and RPBE and ωB97M-V on a cluster": {"on_each_member's_sign": {"agree": 2, "disagree": 0}, "on_each_pair's_order": {"agree": 1, "disagree": 0}}, "all methods": {"on_each_member's_sign": {"agree": 1, "disagree": 0, "too_close_to_tell": 1}, "on_each_pair's_order": {"agree": 1, "disagree": 0}}, "HSE06-D3(BJ) against r²SCAN+rVV10": {"on_each_member's_sign": {"agree": 2, "disagree": 0}, "on_each_pair's_order": {"agree": 1, "disagree": 0}, "mean_difference": 0.065, "mean_absolute_difference_as_percent_of_the_mean_size": 19.7, "mean_absolute_difference_in_changes_between_members_as_percent_of_their_mean_size": 16.7}, "rev-vdW-DF2 against r²SCAN+rVV10": {"on_each_member's_sign": {"agree": 2, "disagree": 0}, "on_each_pair's_order": {"agree": 1, "disagree": 0}, "mean_difference": 0.0, "mean_absolute_difference_as_percent_of_the_mean_size": 0.0, "mean_absolute_difference_in_changes_between_members_as_percent_of_their_mean_size": 0.0}, "CCSD(T) on a cluster against r²SCAN+rVV10": {"on_each_member's_sign": {"agree": 2, "disagree": 0}, "on_each_pair's_order": {"agree": 1, "disagree": 0}, "mean_difference": -0.005, "mean_absolute_difference_as_percent_of_the_mean_size": 1.5, "mean_absolute_difference_in_changes_between_members_as_percent_of_their_mean_size": 16.7}, "RPBE against r²SCAN+rVV10": {"on_each_member's_sign": {"agree": 1, "disagree": 0, "too_close_to_tell": 1}, "on_each_pair's_order": {"agree": 1, "disagree": 0}, "mean_difference": -0.295, "mean_absolute_difference_as_percent_of_the_mean_size": 89.4, "mean_absolute_difference_in_changes_between_members_as_percent_of_their_mean_size": 16.7}, "ωB97M-V on a cluster against r²SCAN+rVV10": {"on_each_member's_sign": {"agree": 2, "disagree": 0}, "on_each_pair's_order": {"agree": 1, "disagree": 0}, "mean_difference": 0.02, "mean_absolute_difference_as_percent_of_the_mean_size": 6.1, "mean_absolute_difference_in_changes_between_members_as_percent_of_their_mean_size": 0.0}}}, {"quantity": "the adsorption energy, in eV", "methods_and_checks": ["Plane-wave PAW DFT on slabs in the DFT code, with no zero-point terms. A learned potential proposed the structures, r²SCAN+rVV10 converged them, and any other method is a single point on those. This sort of step missed our check against measurements. Against 3 measured activation energies for an H atom to take hydrogen from silicon or diamond, with zero-point terms added and the lowest of our mechanisms for each, r²SCAN+rVV10 was off by 0.15 eV on average (131% of their mean size), and too low in each. Most of that error is diamond's, as silicon has almost no barrier. RPBE has no dispersion term, so can put a state that dispersion binds, as it does a large adsorbed molecule, far too high. The methods' agreement is therefore also counted without it. A value “on a cluster” is a hybrid's on the slab, corrected to the named method on a cluster that is cut from it, and so isn't independent of that hybrid's."], "members": [{"member": "Ge, at a surface Ge atom", "r²SCAN+rVV10": -0.08, "CCSD(T) on a cluster": -0.01, "HSE06-D3(BJ)": -0.02, "rev-vdW-DF2": -0.08, "RPBE": 0.07, "ωB97M-V on a cluster": 0.03}, {"member": "Si, at a surface Si atom", "note": "Its own record lists a doubt. One of its states has partly filled levels, and so no true spin state.", "r²SCAN+rVV10": -0.44, "HSE06-D3(BJ)": -0.32, "rev-vdW-DF2": -0.67, "RPBE": -0.34}], "agreement": {"margin": 0.03, "all methods but CCSD(T) on a cluster and RPBE and ωB97M-V on a cluster": {"on_each_member's_sign": {"agree": 1, "disagree": 0, "too_close_to_tell": 1}, "on_each_pair's_order": {"agree": 1, "disagree": 0}}, "all methods": {"on_each_member's_sign": {"agree": 1, "disagree": 1}, "on_each_pair's_order": {"agree": 1, "disagree": 0}}, "HSE06-D3(BJ) against r²SCAN+rVV10": {"on_each_member's_sign": {"agree": 1, "disagree": 0, "too_close_to_tell": 1}, "on_each_pair's_order": {"agree": 1, "disagree": 0}, "mean_difference": 0.09, "mean_absolute_difference_as_percent_of_the_mean_size": 34.6, "mean_absolute_difference_in_changes_between_members_as_percent_of_their_mean_size": 16.7}, "rev-vdW-DF2 against r²SCAN+rVV10": {"on_each_member's_sign": {"agree": 2, "disagree": 0}, "on_each_pair's_order": {"agree": 1, "disagree": 0}, "mean_difference": -0.115, "mean_absolute_difference_as_percent_of_the_mean_size": 44.2, "mean_absolute_difference_in_changes_between_members_as_percent_of_their_mean_size": 63.9}, "RPBE against r²SCAN+rVV10": {"on_each_member's_sign": {"agree": 1, "disagree": 1}, "on_each_pair's_order": {"agree": 1, "disagree": 0}, "mean_difference": 0.125, "mean_absolute_difference_as_percent_of_the_mean_size": 48.1, "mean_absolute_difference_in_changes_between_members_as_percent_of_their_mean_size": 13.9}}}, {"quantity": "the reaction energy, in eV", "methods_and_checks": ["Plane-wave PAW DFT on slabs in the DFT code, with no zero-point terms. A learned potential proposed the structures, r²SCAN+rVV10 converged them, and any other method is a single point on those. This sort of step missed our check against measurements. Against 3 measured activation energies for an H atom to take hydrogen from silicon or diamond, with zero-point terms added and the lowest of our mechanisms for each, r²SCAN+rVV10 was off by 0.15 eV on average (131% of their mean size), and too low in each. Most of that error is diamond's, as silicon has almost no barrier. RPBE has no dispersion term, so can put a state that dispersion binds, as it does a large adsorbed molecule, far too high. The methods' agreement is therefore also counted without it. A value “on a cluster” is a hybrid's on the slab, corrected to the named method on a cluster that is cut from it, and so isn't independent of that hybrid's."], "members": [{"member": "Ge, at a surface Ge atom", "r²SCAN+rVV10": -0.78, "CCSD(T) on a cluster": -0.72, "HSE06-D3(BJ)": -0.65, "rev-vdW-DF2": -0.99, "RPBE": -1.34, "ωB97M-V on a cluster": -0.74}, {"member": "Si, at a surface Si atom", "note": "Its own record lists a doubt. One of its states has partly filled levels, and so no true spin state.", "r²SCAN+rVV10": -0.42, "CCSD(T) on a cluster": -0.37, "HSE06-D3(BJ)": -0.32, "rev-vdW-DF2": -0.56, "RPBE": -1.0, "ωB97M-V on a cluster": -0.31}], "agreement": {"margin": 0.03, "all methods but CCSD(T) on a cluster and RPBE and ωB97M-V on a cluster": {"on_each_member's_sign": {"agree": 2, "disagree": 0}, "on_each_pair's_order": {"agree": 1, "disagree": 0}}, "all methods": {"on_each_member's_sign": {"agree": 2, "disagree": 0}, "on_each_pair's_order": {"agree": 1, "disagree": 0}}, "HSE06-D3(BJ) against r²SCAN+rVV10": {"on_each_member's_sign": {"agree": 2, "disagree": 0}, "on_each_pair's_order": {"agree": 1, "disagree": 0}, "mean_difference": 0.115, "mean_absolute_difference_as_percent_of_the_mean_size": 19.2, "mean_absolute_difference_in_changes_between_members_as_percent_of_their_mean_size": 8.3}, "rev-vdW-DF2 against r²SCAN+rVV10": {"on_each_member's_sign": {"agree": 2, "disagree": 0}, "on_each_pair's_order": {"agree": 1, "disagree": 0}, "mean_difference": -0.175, "mean_absolute_difference_as_percent_of_the_mean_size": 29.2, "mean_absolute_difference_in_changes_between_members_as_percent_of_their_mean_size": 19.4}, "CCSD(T) on a cluster against r²SCAN+rVV10": {"on_each_member's_sign": {"agree": 2, "disagree": 0}, "on_each_pair's_order": {"agree": 1, "disagree": 0}, "mean_difference": 0.055, "mean_absolute_difference_as_percent_of_the_mean_size": 9.2, "mean_absolute_difference_in_changes_between_members_as_percent_of_their_mean_size": 2.8}, "RPBE against r²SCAN+rVV10": {"on_each_member's_sign": {"agree": 2, "disagree": 0}, "on_each_pair's_order": {"agree": 1, "disagree": 0}, "mean_difference": -0.57, "mean_absolute_difference_as_percent_of_the_mean_size": 95.0, "mean_absolute_difference_in_changes_between_members_as_percent_of_their_mean_size": 5.6}, "ωB97M-V on a cluster against r²SCAN+rVV10": {"on_each_member's_sign": {"agree": 2, "disagree": 0}, "on_each_pair's_order": {"agree": 1, "disagree": 0}, "mean_difference": 0.075, "mean_absolute_difference_as_percent_of_the_mean_size": 12.5, "mean_absolute_difference_in_changes_between_members_as_percent_of_their_mean_size": 19.4}}}]}